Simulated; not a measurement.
{"formula": "Bi2ZnVO6", "space_group": "P4mm", "property": "magnetic ordering temperature, exchange couplings and magnons", "method": {"name": "r²SCAN+U (U = 1 eV on V) fit to collinear orders' energies, with a classical Monte Carlo", "program": "The DFT code and UppASD 6.0.2", "known_error": "On oxides and fluorides with a U it was mostly too low, and came within a quarter of the measured ordering temperature for 7 of 9 in our first test but only 1 of 11 in a second, where it gave 0.1 to 2 times the measured one, and it was far too high for a ferromagnetic iodide."}, "notes": ["The couplings are from the energies of collinear orders, with the relaxed crystal held. 16 runs were made, in cells of up to 40 atoms. The k-meshes have 24 to 48 points.", "The magnons are from linear spin-wave theory without anisotropy.", "The Curie–Weiss temperature is much rougher than an ordering temperature, and can have the wrong sign where couplings compete.", "A coupling's neighbours are the number of such pairs that an atom of its first site has, on average.", "With the same couplings, quantum spins S would have mean-field and Curie–Weiss temperatures (S + 1)/S times as large as these classical ones.", "With a U the couplings and magnons may still be too strong. Classical spins order too low, which can hide that in the temperature.", "The values leave out spin–orbit coupling.", "The remaining notes are on the crystal's structure and ground state.", "With spin–orbit coupling a gap in r²SCAN+U is usually too narrow, so it needn't be nearer the real one than the gap without.", "r²SCAN+U can choose the wrong magnetic order, or give one to a crystal that really has none.", "A U can give moments to a compound with one d electron that really has none, as it does the metal SrVO₃, and VO₂, whose ions really pair."], "values": {"neel_temperature_K": 3.5, "mean_field_temperature_K": 5.0, "curie_weiss_temperature_K": -4.8, "model_keeps_the_order": true, "magnon_bandwidth_meV": 2.8, "fastest_magnon_speed_km_per_s": 1.2, "mean_spins_with_what_they_induce_μB": {"V": 1.0}, "chief_couplings": [{"pair": "V–V", "distance_Å": 4.85, "neighbours": 2, "spins": "opposed", "J_meV": -0.32}, {"pair": "V–V", "distance_Å": 5.25, "neighbours": 4, "spins": "opposed", "J_meV": -0.15}, {"pair": "V–V", "distance_Å": 7.15, "neighbours": 8, "spins": "parallel", "J_meV": -0.01}, {"pair": "V–V", "distance_Å": 7.43, "neighbours": 4, "spins": "parallel", "J_meV": 0.03}]}, "structure": {"cell": {"a": 5.254, "c": 4.845}, "sites": [["Bi", "2c", 0.5, 0, 0], ["Zn", "1a", 0, 0, 0.445], ["V", "1b", 0.5, 0.5, 0.4199], ["O", "1a", 0, 0, 0.8332], ["O", "1b", 0.5, 0.5, 0.768], ["O", "4d", 0.2601, 0.2601, 0.2728]], "relaxed_in": "r²SCAN+U (U = 1 eV on V)", "starting_structure": "a calculated one from the Alexandria database"}, "ground_state": {"method": "r²SCAN+U", "program": "dft", "energy_above_hull_meV_per_atom": 39, "magnetic_order": "antiferromagnetic"}, "notes_on_the_results": {"notes": ["They are fitted to E = −Σ J e·e over pairs of unit vectors, so a positive J favours parallel spins. There are 5 couplings, out to 8.9 Å, which take in those of longer bonds. Of the couplings, 1 is too small to tell from none, and taken as none. The fit misses the energies by 0.01 meV per spin, where those energies span 1.3 meV per spin.", "All of one atom's couplings add up to: V +1.28 meV. In such a sum each counts as positive where it favours this order. In the model, parallel spins lie 1.3 meV per spin above this order, with the structure held.", "In the model this order is stable against every small turn, so no spiral, canting or other order lies lower."]}, "run_times": {"this_property": ["r²SCAN+U single point, 10 runs (20 atoms, spin-polarised): from 16 s (36 k-points) to 50 s (48 k-points) on 4 vCPUs (Intel Xeon), summing to 4.9 min.", "r²SCAN+U single point, 6 runs (40 atoms, spin-polarised): from 15 s (3×3×3 k-mesh) to 25 s (24 k-points) on 16 vCPUs (Intel Xeon), summing to 1.9 min.", "UppASD, classical Heisenberg Monte Carlo temperature scan with the model's ground state and spin waves (2 spins and 18 couplings per cell, supercells of some thousands of spins): 16 s on 16 vCPUs (Intel Xeon).", "Together these used 54 vCPU-minutes."]}}